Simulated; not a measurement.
{"formula": "C16H16O5", "space_group": "P2_1", "property": "Bader charges", "method": {"name": "r²SCAN+rVV10, with Bader's analysis of the density", "program": "our DFT code", "known_error": "In our tests on over 100 crystals, our DFT code's and VASP's mean charges of an element differed by 0.01 e in the median, and by about 0.3 e at most, in perchlorates, where our DFT code's match a calculation with all the electrons."}, "notes": ["Sites are numbered by element in the order of the structure's list, and are given only where an element's atoms differ by 0.05 e or more.", "A Bader charge is not an oxidation state: in a salt it's usually smaller, and in an alloy it also counts how the atoms share the space.", "Our own script averages the atoms' charges, and gives any maximum of the density on a bond between two like atoms of a non-metal or metalloid to those atoms.", "The remaining notes are on the crystal's structure and ground state.", "In a crystal of molecules, the gap in r²SCAN+rVV10 was typically 35 to 45% narrower than by G₀W₀ in our tests."], "values": {"mean_charges_e": {"C": 0.25, "H": 0.12, "O": -1.2}, "charges_of_unlike_sites_e": {"C1": -0.02, "C2": 0.01, "C3": 0.01, "C4": 0.4, "C5": 0.41, "C6": -0.01, "C7": 0.03, "C8": -0.01, "C9": 1.66, "C10": 0.49, "C11": 0.56, "C12": 0.05, "C13": 0.02, "C14": 0.02, "C15": 0.43, "C16": -0.03, "H1": 0.06, "H2": 0.08, "H3": 0.08, "H4": 0.07, "H5": 0.07, "H6": 0.65, "H7": 0.03, "H8": 0.02, "H9": 0.03, "H10": 0.04, "H11": 0.07, "H12": 0.08, "H13": 0.63, "H14": 0.07, "H15": 0.0, "H16": 0.0, "O1": -1.16, "O2": -1.15, "O3": -1.27, "O4": -1.23, "O5": -1.21}, "mean_basin_volumes_Å3": {"C": 9.3, "H": 5.8, "O": 15.1}}, "structure": {"cell": {"a": 7.897, "b": 6.011, "c": 13.617, "beta": 90.11}, "sites": [["C", "2a", 0.0295, -0.0013, 0.0876], ["C", "2a", 0.0363, 0.0969, 0.6967], ["C", "2a", 0.086, 0.4562, 0.3621], ["C", "2a", 0.0949, 0.1611, 0.2316], ["C", "2a", 0.1161, 0.5701, 0.869], ["C", "2a", 0.1376, 0.5328, 0.4538], ["C", "2a", 0.1564, 0.2598, 0.3223], ["C", "2a", 0.165, 0.0558, 0.1524], ["C", "2a", 0.2117, 1, 0.7043], ["C", "2a", 0.2613, 0.4163, 0.5058], ["C", "2a", 0.2896, 0.1561, 0.3738], ["C", "2a", 0.298, 0.5545, 0.8945], ["C", "2a", 0.3398, 0.2317, 0.4657], ["C", "2a", 0.3947, 0.774, 0.9098], ["C", "2a", 0.4339, 0.9078, 0.8176], ["C", "2a", 0.4238, 0.5722, 0.1676], ["H", "2a", 0.0117, 0.6272, 0.2293], ["H", "2a", 0.0373, 0.9126, 0.0181], ["H", "2a", 0.0493, 0.2593, 0.6612], ["H", "2a", 0.084, 0.6841, 0.4842], ["H", "2a", 0.2977, 0.021, 0.1433], ["H", "2a", 0.2797, 0.6337, 0.6113], ["H", "2a", 0.3058, 0.4557, 0.9617], ["H", "2a", 0.3288, 0.8817, 0.9622], ["H", "2a", 0.3072, 0.4832, 0.1497], ["H", "2a", 0.3628, 0.4589, 0.8372], ["H", "2a", 0.4012, 0.6697, 0.2336], ["H", "2a", 0.4367, 0.1446, 0.5068], ["H", "2a", 0.4748, 0.9532, 0.3657], ["H", "2a", 0.4624, 0.7975, 0.7561], ["H", "2a", 0.4532, 0.6849, 0.1071], ["H", "2a", 0.5168, 0.7317, 0.9431], ["O", "2a", 0.0775, 0.6664, 0.7812], ["O", "2a", 0.2804, 0.0322, 0.7925], ["O", "2a", 0.283, 0.9045, 0.6372], ["O", "2a", 0.3111, 0.4778, 0.598], ["O", "2a", 0.3671, 0.98, 0.3316]], "relaxed_in": "r²SCAN+rVV10", "starting_structure": "a measured one from the Crystallography Open Database"}, "ground_state": {"method": "r²SCAN+rVV10", "program": "our DFT code", "energy_above_hull_meV_per_atom": 195, "magnetic_order": "none"}, "run_times": {"this_property": ["Our DFT code, r²SCAN+rVV10 single point with Bader charges (74 atoms, 60 k-points): 57 s on 16 vCPUs (Intel Xeon)."]}}